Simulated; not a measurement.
{"formula": "KH4F5", "space_group": "I4_1/a", "property": "refractive index and optical absorption", "method": {"name": "r²SCAN by independent particles, moved to HSE06's gap, without excitons, local fields, phonons or spin–orbit coupling", "program": "dft", "known_error": "In our tests on 54 crystals with direct gaps over 1.2 eV, it missed the refractive index measured below the gap by 3% on average, while Abbe numbers were about a quarter too high, and absorption near the edge was often only half the measured."}, "notes": ["The onsets rest on HSE06's gap, which is too narrow in such halides, and leave out excitons, which lower a real edge and so take back part of that error. In our tests on five, that gap lay from 1.5 eV under the measured edge of absorption to 0.3 above it.", "The remaining notes are on the crystal's structure and ground state.", "The gap of a halide in r²SCAN is typically 25 to 35% too narrow, by our tests."], "caution": "The crystal's structure or ground state is in some doubt; see the notes after the results.", "structure": {"origin_choice": 2, "cell": {"a": 6.216, "c": 12.79}, "sites": [["K", "4a", 0, 0.25, 0.125], ["H", "16f", 0.1218, 0.096, 0.6885], ["F", "4b", 0, 0.25, 0.625], ["F", "16f", 0.2045, 0.4927, 0.2714]], "relaxed_in": "r²SCAN", "starting_structure": "a calculated one from the Materials Project"}, "values": {"refractive_index_at_long_wavelengths": 1.29, "electronic_permittivity": 1.67, "refractive_index_at_589_nm": 1.3, "refractive_index_at_589_nm_by_polarisation": {"across c": 1.3, "along c": 1.29}, "birefringence_at_long_wavelengths": 0.005, "birefringence_at_589_nm": 0.005, "abbe_number": 130, "onset_of_direct_absorption_at_1_per_μm_eV": 10.02, "onset_above_band_gap_eV": 0.08, "onset_of_direct_absorption_at_10_per_μm_eV": 10.69, "direct_absorption_at_589_nm_per_μm": 0, "efficiency_of_an_ideal_solar_cell_0.5_μm_thick_by_direct_absorption_percent": 0.0}, "ground_state": {"method": "r²SCAN", "program": "dft", "energy_above_hull_meV_per_atom": 0, "magnetic_order": "none"}, "notes_on_the_results": {"notes": ["Every transition is moved up by 1.47 eV, which makes the least direct gap 9.97 eV, as in HSE06. The band gap in HSE06 is 9.95 eV, and without phonons nothing is absorbed between the two.", "The transition across r²SCAN's least direct gap, at Γ, is allowed: its Kane energy 2|p|²/m is 1.49 eV, as a mean over polarisations (1.4 across c and 1.7 along c). That is summed over the 3 transitions within about 0.03 eV of the lowest.", "Up to 17 eV, the mean ε₂, smoothed, has peaks of 0.64 at 13.4 eV, 1.1 at 15.5 eV and 0.90 at 16.7 eV.", "The remaining notes are on the crystal's structure and ground state.", "The crystal's relaxation moved far from the starting structure."]}, "run_times": {"this_property": ["HSE06 single point with band energies (20 atoms, 3×3×3 k-mesh, bands at 4 k-points): 18 s on 16 vCPUs (AMD EPYC).", "r²SCAN single point with independent-particle optics, 2 runs (20 atoms, 75 k-points): 10 s (1 k-point for the optics, 49 empty bands) and 1.9 min (71 empty bands) on 4 vCPUs (AMD EPYC).", "Together these used 13 vCPU-minutes."]}}